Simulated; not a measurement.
{"formula": "NdBi(PO4)2", "space_group": "I-4m2", "property": "band gap", "method": {"name": "HSE06, without phonons or spin–orbit coupling, but for the values that name the coupling", "program": "Our DFT code (and our DFT code for the ground state's spin–orbit coupling)", "known_error": "In our tests on 56 compounds of Tl, Pb or Bi, HSE06 without spin–orbit coupling missed the measured gap by 0.5 eV on average, and was usually too wide."}, "notes": ["Real 4f levels can lie within the gap, and absorb light below it.", "In our tests on 16 gaps under 4 eV, HSE06 with the coupling was 0.2 eV narrower than measured on average, and it can be 1 eV narrower in an ionic crystal.", "Coordinates of k are in the reciprocal axes of the conventional cell.", "The remaining notes are on the crystal's structure and ground state.", "Nd is calculated as trivalent, with its 4f electrons held in the core, so their moment and levels are left out. Its PAW file is pslibrary's, regenerated with an added f projector that was set by agreement with VASP."], "structure": {"cell": {"a": 7.117, "c": 6.208}, "sites": [["Nd", "2a", 0, 0, 0], ["Bi", "2c", 0, 0.5, 0.25], ["P", "2b", 0, 0, 0.5], ["P", "2d", 0, 0.5, 0.75], ["O", "8i", 0.1703, 0, 0.6544], ["O", "8i", 0.329, 0, 0.0968]], "relaxed_in": "r²SCAN", "starting_structure": "a calculated one, made by putting other elements into a structure from the Materials Project or the Crystallography Open Database and relaxing it with the learned potential PET-OMat"}, "values": {"band_gap_eV": 6.17, "gap_type": "direct", "valence_top_at": "zone-boundary point k = (0.5, 0.5, 0)", "conduction_bottom_at": "zone-boundary point k = (0.5, 0.5, 0)", "least_direct_gap_eV": 6.17, "band_gap_with_spin_orbit_eV": 4.88, "least_direct_gap_with_spin_orbit_eV": 4.91}, "ground_state": {"method": "r²SCAN", "program": "Our DFT code, and our DFT code for spin–orbit coupling", "energy_above_hull_meV_per_atom": 24, "band_gap_eV": 5.34, "band_gap_with_spin_orbit_eV": 4.05, "magnetic_order_without_4f_moments": "none"}, "notes_on_the_results": {"notes": ["The gap with spin–orbit coupling is HSE06's, less the 1.29 eV that the coupling takes from the gap in r²SCAN on this structure. That is only an estimate. The least direct gap with it is estimated in the same way. HSE06 itself wasn't run with the coupling, which the build that ran it can't add with 4f electrons in the core.", "The remaining notes are on the crystal's structure and ground state.", "The earlier builds can't add it with PAW files that hold 4f electrons in the core. The two runs' gaps are 4.05 eV with the coupling and 5.34 eV without it, and the gap that is given adds that change to the ground state's own."]}, "run_times": {"this_property": ["Our DFT code, HSE06 single point with band energies (12 atoms, 32 k-points, bands at 2 k-points): 13 s on 16 vCPUs (AMD EPYC)."]}}